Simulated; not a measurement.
{"what": "One Ar atom of 15 eV hits Si(100)-(2×1), with one H on each dimer atom, along the normal, as an ion from a plasma would", "aimed_at": "a point 0.1 Å from the highest Si atom", "series": "Other records change one of the energy, the projectile, the angle, the aim and the surface.", "method": "Born–Oppenheimer dynamics on r²SCAN forces from plane-wave PAW DFT in VASP, at a cutoff of 400 eV, with the PAW files Si_GW, H_GW and Ar_GW, the Γ point, Gaussian smearing of 0.08 eV and no dipole correction. Our script moved the atoms by velocity Verlet, with a varying time step. The slab was relaxed in r²SCAN, to forces of 0.04 eV/Å, and starts at rest, with no thermal or zero-point motion. The Ar arrives as a neutral atom with 15 eV far from the surface, and stands for an ion that has been neutralised on its way in. The atoms at the slab's back are on weak springs, with friction and a mass of at least 16 daltons, so that they take up the shock as a deep solid would. Atoms over 6.1 Å to the side of the first contact have a weaker friction, which takes up what would have spread sideways, unless the projectile has touched them or they're off their sites. Spin-polarised states are tried as atoms come loose. They're also tried every 70 steps while a bond is broken. If a trial's state is lower, and the atom or group that gains the moment is loose, that gets the difference back as motion, having been pulled back by too high a state. Otherwise the difference is lost. Whatever comes clear of the slab is taken out of the cell, and its energy is corrected for the rest of its way by calculating it and the slab apart. The run ends 60 fs after the last atom had 1 eV or was on its way out, or at a limit of time or steps. It goes on for up to 510 fs after the hardest collision while a halogen, or a projectile heavier than He, is driven in and most of the energy is potential, since it may then rebound. If a bond has changed, an atom other than H is over 2 Å from its place, or the slab has gained or lost an atom, it's then relaxed with its back held, which is a sudden quench.", "surface": "The slab was cut from the bulk crystal, with 7 atomic layers and an H-capped back. The lowest 2 layers and their H are held. This is the flat monohydride, whereas a wafer that was last cleaned in HF is rougher and richer in H. For this impact it was repeated sideways, to 2 times the area and thickened by 2.7 Å of its crystal. The cell is Si₁₄₄H₄₈, over 236 Å², and 13.1 Å thick. Here only 64 atoms count as its back, and the rest are free.", "known_errors": "This is one trajectory, and no yield or mean. The first collision changes smoothly with the aim and the energy, but what leaves and what damage stays can change wholly with a shift of a few tenths of an Å, as a real surface's vibrations would bring. The surface is undamaged, where one under a plasma is soon disordered. The electrons stay in their ground state, so an ion's neutralisation energy and any heating of the electrons are left out. Along the part of its path that lies no more than 1 Å outside the slab, Lindhard and Scharff's formula puts the projectile's loss to them at 0.3 eV (2% of its energy), which is only a rough guide for so slow an atom. The usual cells' sizes and frictions were tested with the learned potential NEP89 and a ZBL repulsion, on 780 impacts of Ar at 25 to 75 eV on 13 surfaces, against cells of about 800 to 1,500 atoms, which for the amorphous ones were wider but no deeper. The projectile's fate was the same in 97%, and the energy that it kept differed by a mean 0.4% of the impact's. Where either cell lost an atom off its top, both lost as many in about 70%. The counts of broken bonds differed by 28% of their mean. This sort of impact hasn't been checked against measurements.", "depths": "Depths count down from the host's top, which is the highest atom of its own elements in the slab at rest, outside any loose molecule, and are negative above that. Bonds are judged by distance.", "first_atoms_near_the_line_of_flight_in_r²SCAN": [{"atom": "H", "depth_Å": -1.39, "off_the_line_by_Å": 0.58, "bonded_to": "1 Si", "its_shortest_bond_Å": 1.49, "Bader_charge_e": -0.62}, {"atom": "Si", "depth_Å": 0.01, "off_the_line_by_Å": 0.1, "bonded_to": "3 Si and 1 H", "its_shortest_bond_Å": 1.49, "Bader_charge_e": 0.57}, {"atom": "Si", "depth_Å": 1.22, "off_the_line_by_Å": 1.94, "bonded_to": "4 Si", "its_shortest_bond_Å": 2.35}, {"atom": "Si", "depth_Å": 4.03, "off_the_line_by_Å": 1.17, "bonded_to": "4 Si", "its_shortest_bond_Å": 2.33}], "the_hardest_collision": {"about": "The step with the greatest force on the projectile, before anything had left. Its potential energy counts from the slab at rest and the projectile far away, and is a single point in each method on r²SCAN's structures. ", "fs": 40.9, "depth_Å": -1.35, "nearest_atom": "Si", "distance_Å": 1.74, "r²SCAN_force_eV_per_Å": 15.0, "the_projectile's_kinetic_energy_eV": 4.4, "potential_energy_eV": {"r²SCAN": 7.66, "r²SCAN+rVV10": 7.5, "PBEsol": 7.08, "RPBE": 8.06, "HSE06": 7.73}, "the_methods'_spread": "0.98 eV, which is 7% of the impact's energy"}, "starting_structure": {"about": "36 atoms at and beneath the first contact, relaxed in r²SCAN. All places are in Cartesian Å, with x and y from the aim, and z from the host's top. The line of flight crosses x = y = 0 at z = -0.01.", "cell": [[10.872, 10.872, 0.0], [-10.872, 10.872, 0.0], [0.0, 0.0, 27.1]], "r²SCAN_gap_on_these_k-points_eV": 1.33, "atoms": ["H -0.47 0.34 1.39", "H 1.98 -2.11 1.40", "H 2.25 3.06 1.39", "H -3.19 -2.38 1.39", "H 4.70 0.61 1.40", "H -3.45 3.32 1.40", "H -0.73 -4.83 1.40", "Si 1.61 -1.74 0.00", "Si 4.33 0.98 0.00", "Si -1.11 -4.45 0.00", "Si -3.83 3.70 0.00", "Si -0.09 -0.03 -0.01", "Si 2.62 2.68 -0.01", "Si -2.81 -2.75 -0.01", "Si 3.40 -0.81 -1.21", "Si 0.68 -3.53 -1.21", "Si -2.04 4.63 -1.21", "Si -4.75 1.91 -1.21", "Si 0.84 1.75 -1.22", "Si -1.88 -0.96 -1.22", "Si 3.55 4.47 -1.22", "Si -4.60 -3.68 -1.22", "Si -0.60 3.19 -2.45", "Si -3.32 0.47 -2.45", "Si 4.83 -2.24 -2.45", "Si 2.11 -4.96 -2.45", "Si 2.12 0.47 -2.71", "Si -0.60 -2.25 -2.71", "Si -1.96 1.83 -3.84", "Si 0.76 4.55 -3.84", "Si -4.68 -0.89 -3.84", "Si 0.76 -0.89 -4.03", "Si 3.48 1.83 -4.03", "Si -1.95 -3.61 -4.03", "Si -0.63 0.50 -5.29", "Si 2.15 -2.28 -5.30"]}, "run_times": ["r²SCAN relaxation in VASP (192 atoms): 1,666 s on 32 vCPUs (AMD EPYC).", "single points of a free atom or molecule in VASP, in several spin states (r²SCAN) (1 atoms): 32 s on 16 vCPUs (AMD EPYC).", "a leg of a r²SCAN trajectory in VASP, 5 runs (193 atoms): 2,913 to 7,516 s each on 32 vCPUs (AMD EPYC, Intel Xeon).", "single points in VASP (r²SCAN, r²SCAN+rVV10, PBEsol, RPBE), 2 runs (192 to 193 atoms): 317 to 493 s each on 32 vCPUs (AMD EPYC).", "single points of a free atom or molecule in VASP, in several spin states (r²SCAN, r²SCAN+rVV10, PBEsol, RPBE) (1 atoms): 54 s on 16 vCPUs (AMD EPYC).", "r²SCAN single point in VASP, with Bader's charges by critic2 (192 atoms): 299 s on 32 vCPUs (Intel Xeon).", "single points in VASP (r²SCAN, HSE06), 2 runs (192 to 193 atoms): 1,523 to 1,722 s each on 32 vCPUs (Intel Xeon).", "single points of a free atom or molecule in VASP, in several spin states (r²SCAN, HSE06) (1 atoms): 52 s on 16 vCPUs (AMD EPYC)."]}